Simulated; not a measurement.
{"formula": "RbTaSi3O9", "space_group": "P-6c2", "property": "electric field gradients and quadrupole couplings", "method": {"name": "r²SCAN", "program": "dft", "known_error": "In our tests on 74 crystals, 83 quadrupole couplings of various elements lay typically 10% from the measured ones, and within 25% four times in five, though small ones can be far off."}, "notes": ["The gradients are for atoms at rest. Vzz is the tensor's principal value of largest size. A coupling is the size of eQVzz/h, for the isotope's tabulated quadrupole moment Q (Stone, IAEA, INDC(NDS)-0833, 2021). A site's number counts its element's sites in the structure's order.", "Spin–orbit coupling is left out, which can move the gradients at and beside Ta. In our tests it moved some heavy elements' by next to nothing, and Bi's in Bi₂Se₃ by over half.", "The remaining notes are on the crystal's structure and ground state.", "In a wide-gap oxide of Ti, V, Nb, Ta, Mo or W, the gap in r²SCAN is typically 0 to 15% below the measured edge of absorption, by our tests.", "With spin–orbit coupling a gap in r²SCAN is usually too narrow, so it needn't be nearer the real one than the gap without."], "values": {"sites": {"Rb": {"Vzz_1e21_V_per_m2": 4.82, "asymmetry": 0.0, "Vzz_axis": "along c", "isotope": "87Rb", "quadrupole_coupling_size_MHz": 15.5, "highest_NQR_line_MHz": 7.77}, "Ta": {"Vzz_1e21_V_per_m2": -7.2, "asymmetry": 0.0, "isotope": "181Ta", "quadrupole_coupling_size_MHz": 552, "highest_NQR_line_MHz": 118}, "Si": {"Vzz_1e21_V_per_m2": 2.16, "asymmetry": 0.17}, "O1": {"Vzz_1e21_V_per_m2": 8.18, "asymmetry": 0.31, "isotope": "17O", "quadrupole_coupling_size_MHz": 5.06, "highest_NQR_line_MHz": 1.49}, "O2": {"Vzz_1e21_V_per_m2": 5.82, "asymmetry": 0.36, "isotope": "17O", "quadrupole_coupling_size_MHz": 3.6, "highest_NQR_line_MHz": 1.05}}}, "structure": {"cell": {"a": 6.862, "c": 9.839}, "sites": [["Rb", "2a", 0, 0, 0], ["Ta", "2c", "1/3", "2/3", 0], ["Si", "6k", 0.4585, 0.0528, 0.25], ["O", "6k", 0.4197, 0.2696, 0.25], ["O", "12l", 0.094, 0.4369, 0.1156]], "relaxed_in": "r²SCAN", "starting_structure": "a guess, made by putting other elements into another crystal's structure, and relaxing or resizing it with learned potentials"}, "ground_state": {"method": "r²SCAN", "program": "dft", "energy_above_hull_meV_per_atom": 0, "magnetic_order": "none"}, "run_times": {"this_property": ["r²SCAN single point with electric field gradients (28 atoms, 144 k-points): 25 s on 4 vCPUs (AMD EPYC)."]}}